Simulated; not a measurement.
{"property": "adsorption energy", "adsorbate": "H2", "adsorbate_name": "hydrogen", "adsorbate_formula": "H2", "surface": "a free monolayer of MoS₂", "series": ["Adsorption of light diatomic gases on a free monolayer of MoS₂, changing the molecule", "Adsorption of H2 on layered materials, changing the material"], "definition": "The energy of the slab with one adsorbate, less those of the relaxed clean slab and the free adsorbate, so that a negative one means binding. It has no zero-point, thermal or spin–orbit term.", "method": "Plane-wave PAW DFT, with a dipole correction and Gaussian smearing of 0.01 eV, extrapolated to none. r²SCAN+rVV10 relaxed the slabs at a cutoff of 570 eV with a shifted 2×2 mesh. rev-vdW-DF2, RPBE-D3, HSE06-D3 and ωB97M-V are self-consistent single points on those structures, at 510 eV (570 for ωB97M-V). D3 is the dftd3 library's, with zero damping for RPBE and Becke–Johnson damping for HSE06. The free adsorbate is in a box, at Γ. The DFT code's cutoffs are the middle of a smooth edge, and its single points have its search for lower electronic states. The slab's runs have no spin, and that with the adsorbate was tested for a magnetic state.", "slab": "The sheet has the bulk crystal's lattice, and one atom is held so that it can't drift. Its cell has 32 S and 16 Mo, and one adsorbate on one side, which is 0.72 per nm².", "search": "The learned potential PET-MAD with D3 proposed poses from 80 starts and 24 further moves. DFT took a few steps in 7 trials, and went on to relax 4. The search was for the whole molecule, and didn't look for its reactions, whose products may lie much lower. Starts were put in contact, so a barrier may lie between the gas and a structure here.", "known_errors": "Against 9 measured energies of hydrocarbons, N₂ and CO on graphite or graphene, r²SCAN+rVV10 passed our check. It missed them by 0.01 eV on average (3% of their mean), and changes between like cases by 0.02 eV (7%). The other methods' errors in the energies were 6% in rev-vdW-DF2 and 6% in RPBE-D3. No other layered crystal was checked, so this case counts as unchecked. In 76 adsorptions of molecules on silicon and, less often, its oxide and nitride, mostly weak ones, the mean differences from our values corrected to CCSD(T) were 8% (0.05 eV) for r²SCAN+rVV10, 10% for rev-vdW-DF2, 12% for ωB97M-V, 15% for RPBE-D3 and 17% for HSE06-D3. In 70 random cases, two searches that were at least as thorough as this one differed by over 0.05 eV in five (by up to 1.2 eV, or about 50%), and in a sixth only one of them found a minimum with the molecule whole. So a lower structure is missed in a few per cent or more. In 25 cases, 1.3 to 2 times the area moved the energy by 0.02 eV on average (1%), and 0.19 at most. In 27 cases on nine crystalline faces, a slab half as thick again moved it by 0.01 eV on average (1%) and 0.08 at most, but on rutile TiO₂(110) the thickness moved it by up to 0.3 eV (12%).", "adsorption_energy_eV": {"r²SCAN+rVV10": -0.03, "rev-vdW-DF2": -0.04, "RPBE-D3": -0.06, "HSE06-D3": -0.06, "ωB97M-V": -0.05}, "agreement": "The 5 functionals agree on the sign. They span 0.03 eV, where r²SCAN+rVV10's value is nearly zero.", "in_r²SCAN+rVV10": {"geometry": {"about": "A bond here is a distance within 0.4 Å of the sum of two covalent radii, or 0.3 Å with H.", "binding": "No atom of it is within bonding distance of the surface, and it has no ordinary hydrogen bond.", "pair_that_comes_nearest_to_a_bond_ang": {"adsorbate H to surface S": 3.2}, "height_of_its_lowest_H_over_the_outermost_S_ang": 2.96, "its_most_changed_bonds_free_and_adsorbed_ang": {"H–H": [[0.741, 0.742]]}, "largest_move_in_the_slab_but_for_H_ang": {"S": 0.0}, "shortest_distance_to_its_periodic_images_ang": 12.14}, "parts_of_the_energy_eV": {"straining_the_slab": 0.0, "straining_the_adsorbate": 0.0, "joining_the_two_in_those_shapes": -0.03}, "rVV10's_term_within_the_whole_eV": -0.03, "bader_charges_e": {"net_on_the_adsorbate's_atoms": 0.0}, "dipole_of_the_free_adsorbate_debye": 0.0, "shift_of_the_vacuum_level_on_adsorption_eV": 0.0, "vibrations": {"about": "Harmonic and unscaled. The slab is fixed. Modes against the surface are rough, and those under 100 cm⁻¹ aren't listed.", "free_per_cm": [4434], "adsorbed_per_cm": [4411, 116], "change_of_zero_point_energy_on_adsorption_eV": 0.01}, "structure": {"about": "In Å, from the slab's nearest atom, with z along the outward normal.", "cell_ang": [[12.693, 0.0, 0.0], [-6.346, 10.992, 0.0], [0.0, 0.0, 20.0]], "adsorbate": ["H -1.61 0.94 3.32", "H -1.06 0.61 2.96"], "nearest_atoms_of_the_slab": ["S 0.00 0.00 0.00", "S -1.59 2.75 0.00", "S -3.17 0.00 0.00", "S 1.59 2.75 0.00", "S -1.59 -2.75 0.00", "Mo -1.59 0.92 -1.55", "S -4.76 2.75 0.00", "S 3.17 0.00 0.00", "S 1.59 -2.75 0.00", "Mo 1.59 0.92 -1.55"]}}, "orbital_levels_from_the_vacuum_eV": {"about": "A thin slab's edges differ from a thick crystal's, and may be those of either face. An empty level within 1.2 eV of the vacuum is left out.", "r²SCAN+rVV10": {"clean_slab_over_the_whole_zone": {"highest_filled": -6.16, "lowest_empty": -4.4}, "free_adsorbate": {"highest_filled": -10.78}, "clean_slab_on_the_mesh": {"highest_filled": -6.19, "lowest_empty": -4.34}, "with_the_adsorbate_on_the_mesh": {"highest_filled": -6.18, "lowest_empty": -4.33, "shares_of_those_on_the_adsorbate": [0.0, 0.0]}}, "HSE06": {"clean_slab_over_the_whole_zone": {"highest_filled": -6.38, "lowest_empty": -4.23}, "free_adsorbate": {"highest_filled": -11.59}, "clean_slab_on_the_mesh": {"highest_filled": -6.44, "lowest_empty": -4.16}, "with_the_adsorbate_on_the_mesh": {"highest_filled": -6.44, "lowest_empty": -4.16, "shares_of_those_on_the_adsorbate": [0.0, 0.0]}}}, "runs_below": "They are those on the slab with its adsorbate, and any that ran out of memory. The references' had like inputs, and are left out with their warnings. The first steps were stopped after six on purpose, which the DFT code can call a failure.", "run_times": ["search for poses with the learned potential PET-MAD-S 1.6.0 and D3 (50 atoms): 192 s on 16 vCPUs (AMD EPYC).", "r²SCAN+rVV10 first steps from several poses in the DFT code, 2 runs (50 atoms): 368 to 465 s each on 8 vCPUs (AMD EPYC).", "r²SCAN+rVV10 relaxation, 5 runs (50 atoms): 41 to 117 s each on 8 vCPUs (AMD EPYC).", "r²SCAN+rVV10 forces at displaced structures, for vibrations, in the DFT code (50 atoms): 483 s on 8 vCPUs (AMD EPYC).", "r²SCAN+rVV10 single point, 2 runs (50 atoms): 414 to 460 s each on 8 vCPUs (AMD EPYC).", "rev-vdW-DF2 and RPBE single points (50 atoms): 43 s on 8 vCPUs (AMD EPYC).", "HSE06 single point (50 atoms): 17 s on one H200.", "ωB97M-V single point (50 atoms): 30 s on one H200."]}